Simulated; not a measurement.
{"formula": "NaNdSe2", "space_group": "R-3m", "property": "Seebeck coefficient against doping and temperature", "of": {"carriers": "electrons"}, "method": {"name": "Boltzmann equation at a constant relaxation time, on HSE06's bands without spin–orbit coupling, as our own script fitted them to its levels and r²SCAN's", "program": "Our DFT code and BoltzTraP2 26.3.1", "known_error": "In our only tests with gaps over 1 eV in r²SCAN, on three oxides and TiCoSb, whose gaps reach 2.2 eV, it fell short of all 14 measured coefficients, typically by a third. Those tests were with spin–orbit coupling."}, "notes": ["BoltzTraP2 interpolated the bands from 378 k-points that symmetry leaves distinct, and misses further points near the edges by about 2 meV.", "Each mass is that of one parabolic band with as many electrons and the same conductivity or Seebeck coefficient.", "The values without an axis are for grains of all orientations side by side.", "While one sign of carrier conducts, the coefficient depends on how the relaxation time changes with energy, and not on its length. The second set of values has scattering in proportion to the density of states, which in doped crystals missed measurements by more, nearly always falling short, and sometimes had the wrong sign.", "The highest power factor is sought among the dopings of 10¹⁷ to 10²¹ per cm³ that give the coefficient the carriers' own sign, and leave the Fermi level within 0.5 eV of the gap.", "Doping only moves the Fermi level in the static crystal's bands, which is crude at 10²¹ per cm³. Phonon drag and polarons are left out, and whether the crystal can be so doped or so heated isn't calculated.", "The remaining notes are on the crystal's structure and ground state.", "Nd is calculated as trivalent, with its 4f electrons held in the core, so their moment and levels are left out. Its PAW file is pslibrary's, regenerated with an added f projector that was set by agreement with VASP.", "The gap in r²SCAN+rVV10 is usually too narrow, but the 4f levels that are left out, above all Pr's and Tb's, can really lie inside a wide gap, and make the real one narrower still."], "caution": "Some of these results are doubtful; see the notes after them.", "structure": {"cell": {"a": 4.248, "c": 20.638}, "sites": [["Na", "3a", 0, 0, 0], ["Nd", "3b", 0, 0, 0.5], ["Se", "6c", 0, 0, 0.2468]], "relaxed_in": "r²SCAN+rVV10", "starting_structure": "a calculated one from the Materials Project"}, "values": {"net_doping_per_cm3": [1e+18, 1e+19, 1e+20, 1e+21], "seebeck_coefficient_microvolt_per_K": {"300 K": [-514, -317, -139, -37], "600 K": [-605, -408, -217, -73], "900 K": [-660, -462, -268, -106]}, "seebeck_coefficient_with_scattering_by_density_of_states_microvolt_per_K": {"300 K": [-462, -268, -101, -17], "600 K": [-553, -356, -170, -37], "900 K": [-605, -407, -215, -59]}, "seebeck_coefficient_by_axis_microvolt_per_K": {"a": {"300 K": [-514, -318, -140, -38], "600 K": [-607, -410, -219, -76], "900 K": [-664, -466, -272, -111]}, "c": {"300 K": [-512, -315, -137, -33], "600 K": [-600, -403, -212, -63], "900 K": [-650, -452, -258, -88]}}, "conductivity_over_relaxation_time_1e18_per_ohm_m_s": {"300 K": [0.06, 0.6, 5.9, 51], "600 K": [0.058, 0.57, 5.7, 50], "900 K": [0.055, 0.55, 5.4, 49]}, "conductivity_over_relaxation_time_by_axis_1e18_per_ohm_m_s": {"a": {"300 K": [0.066, 0.66, 6.5, 58], "600 K": [0.064, 0.64, 6.3, 57], "900 K": [0.061, 0.61, 6.1, 56]}, "c": {"300 K": [0.049, 0.49, 4.7, 37], "600 K": [0.045, 0.45, 4.4, 36], "900 K": [0.042, 0.42, 4.1, 33]}}, "fermi_level_above_the_conduction_band_bottom_eV": {"300 K": [-0.09, -0.03, 0.06, 0.28], "600 K": [-0.23, -0.11, 0.02, 0.27], "900 K": [-0.4, -0.22, -0.03, 0.26]}, "conductivity_mass_in_electron_masses": {"300 K": [0.47, 0.47, 0.48, 0.55], "600 K": [0.49, 0.49, 0.5, 0.56], "900 K": [0.51, 0.51, 0.52, 0.58]}, "seebeck_mass_in_electron_masses": {"300 K": [1.2, 1.2, 1.2, 1.2], "600 K": [1.2, 1.2, 1.2, 1.3], "900 K": [1.2, 1.2, 1.2, 1.3]}, "highest_power_factor_over_relaxation_time_1e10_W_per_m_K2_s": {"300 K": 11, "600 K": 31, "900 K": 56}, "doping_at_that_power_factor_per_cm3": {"300 K": 1e+20, "600 K": 3e+20, "900 K": 6e+20}, "seebeck_coefficient_at_that_power_factor_microvolt_per_K": {"300 K": -132, "600 K": -137, "900 K": -135}, "gap_of_these_bands_eV": 2.51}, "ground_state": {"method": "r²SCAN+rVV10", "program": "our DFT code", "energy_above_hull_meV_per_atom": 0, "magnetic_order_without_4f_moments": "none"}, "notes_on_the_results": {"notes": ["The bands are r²SCAN's, corrected by a fit to HSE06's own levels at 56 k-points. Near the edges the fit misses a point that is left out of it by about 1 meV, on average.", "The bands have a gap of 2.51 eV, against a gap of 2.10 eV in r²SCAN. The 4f electrons of Nd are held in the core. That leaves out their moments, which would scatter the carriers, and their levels, which may lie in the gap and trap them.", "Within 0.3 eV of their bottom, the conduction bands have minima at the zone-boundary point k = (0, 0.5, 1) (3 valleys). Here k is in the reciprocal axes of the conventional cell. Valleys with a barrier of under 15 meV between them count as one.", "These bands leave out spin–orbit coupling, which our DFT code can't give with the PAW files that we made to hold 4f in the core. It would change the coefficient wherever it splits or moves a band's edge. In VASP's r²SCAN, the bands have a gap of 1.97 eV with it, and a gap of 2.12 eV without."]}, "run_times": {"this_property": ["Our DFT code, r²SCAN single point, 2 runs (4 atoms): 6 s (108 k-points) and 7 s (392 k-points) on 4 vCPUs (AMD EPYC).", "Our DFT code, r²SCAN single point with band energies, 7 runs (4 atoms, 108 k-points): from 5 s (bands at 8 k-points) to 11 s (bands at 187 k-points) on 4 vCPUs (AMD EPYC), summing to 49 s.", "Gaussian-process model of a hybrid's correction to the bands, 3 runs: 1 s each on 4 vCPUs (Intel Xeon), summing to 3 s.", "Our DFT code, HSE06 single point with band energies, 2 runs (4 atoms, 49 k-points, light settings): 59 s (bands at 20 k-points) and 78 s (bands at 28 k-points) on 16 vCPUs (AMD EPYC).", "BoltzTraP2, band interpolation and Boltzmann transport (4 atoms, 4 bands, 378 irreducible k-points): 5 s on 4 vCPUs (Intel Xeon).", "BoltzTraP2, band interpolation and search for valleys (4 atoms, 4 bands, 378 irreducible k-points): 4 s on 4 vCPUs (Intel Xeon).", "Together these used 41 vCPU-minutes."]}}